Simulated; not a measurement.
{"formula": "CaO", "space_group": "Fm-3m", "property": "point defect", "of": {"defect": "O vacancy"}, "method": {"name": "HSE06 supercell at one k-point, with the atoms held where r²SCAN left them after a search in PBEsol, and corrected for its size", "program": "VASP 6.6.1, with our DFT code for the band gap and the permittivities, and pydefect 0.10.1 for the correction", "known_error": "Seven anion vacancies' levels were 0.5 eV from measured ones on average."}, "notes": ["Charges from +2 to 0 were calculated, in a supercell of 54 atoms whose images lie 10.2 Å apart. There, at one mean-value k-point, away from Γ, VASP relaxed five defect structures with PBEsol, and then, with r²SCAN, the best at each charge that the defect held. A relaxation stops, often at its first step in the second functional, once it is predicted to gain under 4 meV more in the first or 8 meV in the second, and that gain is counted. One that runs out of steps may have up to 50 meV left. The size correction (after Kumagai and Oba) uses a static permittivity of 14.0.", "The remaining notes are on the crystal's structure and ground state.", "The gap in r²SCAN is typically 20 to 30% too narrow, by our tests."], "caution": "Some of these results are doubtful; see the notes after them.", "values": {"host_band_gap_eV": 5.31, "stable_charges": [2, 1, 0], "further_charges_may_be_stable": true, "transition_levels": [{"charges": "+2/+1", "above_valence_band_eV": 2.13, "below_conduction_band_eV": 3.18}, {"charges": "+1/0", "above_valence_band_eV": 3.87, "below_conduction_band_eV": 1.44}]}, "structure": {"cell": {"a": 4.795}, "sites": [["Ca", "4a", 0, 0, 0], ["O", "4b", 0.5, 0.5, 0.5]], "relaxed_in": "r²SCAN", "starting_structure": "a measured one from the Crystallography Open Database"}, "ground_state": {"method": "r²SCAN", "program": "our DFT code", "energy_above_hull_meV_per_atom": 0, "magnetic_order": "none"}, "notes_on_the_results": {"notes": ["VASP then ran HSE06 on three of the defect's structures and on the perfect cell, with the atoms held. Those are the states that were stable in r²SCAN or might become so, and the hybrid hasn't tested any other charge. The valence-band top is the perfect cell's highest level, moved by r²SCAN's step from its k-point to the true top, and the gap of 5.3 eV is HSE06's by our DFT code.", "As the Fermi level rises through the gap, the defect's charge goes from +2 to +1, then 0. (+2/+1) lies 2.13 eV above the valence-band top and 3.18 eV below the conduction-band bottom. (+1/0) lies 3.87 eV above the valence-band top and 1.44 eV below the conduction-band bottom. No negative state was found to be stable in the gap.", "Counting from the valence-band top, the study from r²SCAN's energies, in the same gap, has (+2/+1) at 2.12 eV; (+1/0) at 3.93 eV.", "At a charge of +2, its 6 nearest Ca (at first 2.40 Å away) move about 0.15 Å outwards. At a charge of +1, with one unpaired electron and 69% of the atoms' spin on six Ca, its 6 nearest Ca (at first 2.40 Å away) move about 0.1 Å outwards. At a charge of 0, its 6 nearest Ca (at first 2.40 Å away) move about 0.05 Å outwards.", "No run was made at a negative charge, since the search stops where PBEsol shows no level of the defect's own for more electrons, so such a state isn't ruled out.", "HSE06 often makes so wide a gap too narrow, by a few tenths of an eV or, in the widest, by over 2 eV, so levels may lie further from one edge or both than is given, and one just inside the true gap may be missed."]}, "run_times": {"this_property": ["Our DFT code, r²SCAN single point (2 atoms, 7×7×7 k-mesh): 4 s on 4 vCPUs (Intel Xeon).", "Our DFT code, HSE06 single point (2 atoms, 6×6×6 k-mesh): 2 s on 16 vCPUs (Intel Xeon).", "Our DFT code, r²SCAN single point with band energies (2 atoms, 9×9×9 k-mesh, bands at 4 k-points): 4 s on 4 vCPUs (Intel Xeon).", "Our DFT code, r²SCAN DFPT Γ-point phonons, permittivity and Born charges with their ground state (2 atoms, 7×7×7 k-mesh, 7×7×7 k-mesh for the density and further k-points of its own for the field's response): 7 s on 4 vCPUs (Intel Xeon).", "pydefect, finite-size charge corrections, 7 runs: 2 to 3 s each on 4 vCPUs (Intel Xeon), summing to 15 s.", "Its runs, timed or not, include those on the perfect crystal, and the semilocal search for the defect's structures."]}}